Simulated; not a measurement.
{"formula": "LiCm(CO3)2", "space_group": "C2/c", "property": "relaxed structure and formation energy", "method": {"name": "r²SCAN", "program": "dft", "known_error": "On compounds of Pa to Cm in our tests, with or without rVV10, it missed over 50 measured formation enthalpies by 0.07 to 0.08 eV per atom and 147 volumes by 2.2% on average."}, "notes": ["DFT took every step of the relaxation. No distortion of lower symmetry was looked for, except any that an order of spins or orbitals brings, so the crystal may be unstable against one.", "The values with spin–orbit coupling rest on a further run, with no atom moved and the spins started along c. All the others leave it out. With Pa to Cm we haven't tested the coupling's effect on the formation energy against measurement, and it can differ much between functionals and between programs.", "The hull is built from a list of measured and predicted phases of these elements, in the same method. Most of those were relaxed by a learned potential and then loosely by DFT, which in a few left the potential's cell as it was.", "In our tests the cohesive energies of Th to Cm missed by up to 1 eV per atom.", "The density takes Cm's mass number as 247.", "A label such as O1 counts that element's sites, in the structure's order.", "Our list of phases has no other structure of this formula, so none was compared.", "Nearly all the compounds of Cm from which the hull is built are copies of like elements' compounds, so a missing competing phase is likelier than usual.", "Curium has no stable isotope, so this crystal is radioactive.", "The gap in r²SCAN is typically 20 to 30% too narrow, by our tests.", "With spin–orbit coupling a gap in r²SCAN is usually too narrow, so it needn't be nearer the real one than the gap without.", "r²SCAN can choose the wrong magnetic order, or give one to a crystal that really has none."], "caution": "Some of these results are doubtful; see the notes after them.", "values": {"formation_energy_eV_per_atom": -2.256, "energy_above_hull_meV_per_atom": 0, "cohesive_energy_eV_per_atom": 6.02, "band_gap_eV": 4.03, "gap_is_direct": false, "least_direct_gap_eV": 4.66, "density_g_per_cm3": 5.75, "volume_Å3_per_atom": 10.81, "magnetic_order": "ferromagnetic", "kind_of_order_is_decided_in_this_method": false, "net_moment_μB_per_formula_unit": 7.0, "formation_energy_with_spin_orbit_eV_per_atom": -2.244, "band_gap_with_spin_orbit_eV": 3.7, "dimensions_of_bonding": 3, "is_polar": false, "nearest_neighbours_Å": {"C–O": 1.27, "Li–O": 1.86, "Cm–O": 2.45}, "neighbours": {"Li": "4 O (2 at 1.86 and 2 at 1.94 Å) [LiO₄, with angles of 95, 98, 113 and 137°]", "Cm": "10 O at 2.45 to 2.67 Å", "C": "3 O (1 at 1.27, 1 at 1.28 and 1 at 1.30 Å)", "O1": "1 C at 1.27 Å, 1 Li at 1.86 Å and 1 Cm at 2.45 Å", "O2": "1 C at 1.30 Å, 1 Li at 1.94 Å and 2 Cm at 2.60 and 2.67 Å", "O3": "1 C at 1.28 Å and 2 Cm at 2.45 and 2.59 Å"}, "shortest_distances_of_other_pairs_Å": {"Li–Cm": 3.41}, "lowest_mixture_of_other_formulas": [{"formula": "Cm2O2(CO3)", "space_group": "Cmcm", "share_of_atoms": 0.4, "formation_energy_eV_per_atom": -2.863, "structure_is_by_analogy": true}, {"formula": "CO2", "space_group": "Pa-3", "share_of_atoms": 0.3, "formation_energy_eV_per_atom": -1.365, "structure_is_from": "the Materials Project"}, {"formula": "Li2CO3", "space_group": "C2/c", "share_of_atoms": 0.3, "formation_energy_eV_per_atom": -2.024, "structure_is_from": "the Materials Project"}], "energy_above_that_mixture_meV_per_atom": -94}, "structure": {"cell": {"a": 9.976, "b": 7.76, "c": 6.783, "beta": 124.57}, "sites": [["Li", "4e", 0, 0.2455, 0.25], ["Cm", "4e", 0, 0.8042, 0.25], ["C", "8f", 0.2304, 0.4459, 0.6292], ["O", "8f", 0.1201, 0.3326, 0.5598], ["O", "8f", 0.1204, 0.0814, 0.1924], ["O", "8f", 0.2017, 0.4092, 0.022]], "relaxed_in": "r²SCAN", "before_relaxation": {"source": "a guess, made by putting other elements into another crystal's structure, with its cell estimated from like compounds, by learned potentials and a fit to DFT's volumes", "space_group": "C2/c", "cell": {"a": 9.997, "b": 7.755, "c": 6.756, "beta": 124.7}, "sites": [["Li", "4e", 0, 0.2461, 0.25], ["Cm", "4e", 0, 0.8046, 0.25], ["C", "8f", 0.2296, 0.449, 0.6306], ["O", "8f", 0.1183, 0.3362, 0.5614], ["O", "8f", 0.1199, 0.0797, 0.1919], ["O", "8f", 0.2019, 0.4051, 0.0247]]}}, "notes_on_the_results": {"notes": ["Another state ties with parallel spins, which are shown by convention.", "The lowest orders that were compared lie within 1 meV per magnetic atom of each other, so in this method the crystal would order only below about 10 K, if at all, unless other pairs of spins couple more strongly.", "Through its 4 O, Li shares edges with 3 Cm, and corners with 4 C. Through its 10 O, Cm shares edges with 3 Li, 4 Cm and 2 C, and corners with 6 C. Through its 3 O, C shares an edge with 1 Cm, and corners with 2 Li and 3 Cm.", "The formation energy is relative to bcc Li, antiferromagnetic distorted double hcp Cm, graphite and O₂ molecules.", "The relaxed crystal is itself among the listed phases, one built by analogy with a form of LiLaC₂O₆.", "The magnetic order is undecided, since the lowest states are too close to rank with confidence.", "The gap depends on the order: in r²SCAN and on the same k-points, another state, with opposed spins and no net moment, has a gap that is 0.21 eV wider.", "The band gap runs from the top of the valence bands at the zone-boundary point k = (1, 0, 0) in the majority spin to the bottom of the conduction bands at the zone-boundary point k = (1, 0, 0) in the other. The least direct gap within one spin lies at the zone-boundary point k = (1, 0, 0). Here k is in the reciprocal axes of the conventional cell."]}, "run_times": {"relaxation_and_ground_state": ["r²SCAN single point, 5 runs (20 atoms, 48 k-points, spin-polarised): from 35 s (light settings) to 63 s on 4 vCPUs (Intel Xeon), summing to 3.7 min.", "r²SCAN single point, 11 runs (spin-polarised): from 26 s (40 atoms, 24 k-points, light settings) to 92 s (40 atoms, 96 k-points) on 16 vCPUs, summing to 6.7 min.", "r²SCAN relaxation (20 atoms, 48 k-points, spin-polarised, 9 steps): 97 s on 16 vCPUs (Intel Xeon).", "r²SCAN single point with band energies, 3 runs (20 atoms, spin-polarised): from 26 s (32 k-points, bands at 16 k-points) to 62 s (192 k-points, bands at 98 k-points) on 16 vCPUs (Intel Xeon), summing to 2.1 min.", "r²SCAN+SOC single point with band energies, 2 runs (20 atoms, 32 k-points): 1.9 min (bands at 16 k-points) and 15 min (with a search for the band edges over many further k-points) on 16 vCPUs (Intel Xeon).", "Together these used 7.5 vCPU-hours."]}}